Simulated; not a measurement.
{"formula": "Hf2Fe5GaB2", "space_group": "Pbam", "property": "magnetic ground state among collinear orders", "method": {"name": "r²SCAN", "program": "dft", "known_error": "On metals of V to Ni other than oxides and halides in our tests, it told rightly whether a magnet has a net moment or is an antiferromagnet in 82 of 96, made strong magnets' net moments 14% too large on average, and gave moments to 13 of 22 that have no magnetic order. Its competing phases and elements may have used any of our builds. Put on one zero, their energies agreed within 0.13 meV per atom in nine of ten, but about one magnetic run in fifty ended in another state."}, "notes": ["The moments are spins alone, and a site's is that within a sphere whose radius is about 0.4 of its atom's shortest bond.", "A label such as Fe1 counts that element's sites, in the structure's order.", "The values with spin–orbit coupling rest on a further run, with no atom moved and the spins started along c. All the others leave it out.", "r²SCAN puts the magnetic metals Cr, Fe and Co too low in energy beside many of their compounds, so one that has been made can seem unstable, most of all where that element is among its competing phases.", "Plain r²SCAN's moments in the antiferromagnetic metals that we tested were about right where the measured ones are large, but 1 to 2 μB too high where those are about 2 μB or less. Plain r²SCAN also gives moments, small or large, to many metals that have no magnetic order."], "caution": "Some of these results are doubtful; see the notes after them.", "structure": {"cell": {"a": 8.508, "b": 8.865, "c": 3.132}, "sites": [["Hf", "4g", 0.1888, 0.1618, 0], ["Fe", "2b", 0, 0, 0.5], ["Fe", "4h", 0.0484, 0.7181, 0.5], ["Fe", "4h", 0.2216, 0.4179, 0.5], ["Ga", "2c", 0, 0.5, 0], ["B", "4g", 0.1115, 0.8738, 0]], "relaxed_in": "r²SCAN", "starting_structure": "a calculated one from the Alexandria database"}, "values": {"magnetic_order": "antiferromagnetic", "kind_of_order_is_decided_in_this_method": false, "net_moment_μB_per_formula_unit": 0.0, "site_moments_μB": {"Hf": [0.06, -0.06], "Fe1": [1.13, -1.13], "Fe3": [1.89, -1.89], "Fe2": [1.82, -1.82], "Ga": [0.04, -0.04]}, "with_spin_orbit": {"sizes_of_spin_moments_μB": {"Fe": {"from": 1.13, "to": 1.89}}}, "without_it_on_the_same_k_points": {"sizes_of_spin_moments_μB": {"Fe": {"from": 1.13, "to": 1.89}}}, "list_of_orders": [{"order": "spins opposed in all of the Fe–Fe pairs at 2.47 Å, none at 2.58 Å, none at 6.09 Å and all at 6.11 Å", "energy_meV_per_magnetic_atom": -2.2}, {"order": "spins opposed in half of the Fe–Fe pairs at 2.47 Å, none at 2.58 Å, all at 6.09 Å and half at 6.11 Å", "energy_meV_per_magnetic_atom": -0.3}, {"order": "parallel spins", "energy_meV_per_magnetic_atom": 0}, {"order": "spins opposed in half of the Fe–Fe pairs at 2.47 Å, all at 2.58 Å, none at 6.09 Å and half at 6.11 Å", "energy_meV_per_magnetic_atom": 3.4}, {"order": "the ground state's order (spins opposed in half of the Fe–Fe pairs at 2.47 Å, all at 2.58 Å, all at 6.09 Å and half at 6.11 Å)", "energy_meV_per_magnetic_atom": 3.4}]}, "ground_state": {"method": "r²SCAN", "program": "dft", "energy_above_hull_meV_per_atom": 157}, "notes_on_the_results": {"notes": ["By their coarse meshes of k-points, the list's energies can be several meV off.", "The crystal's relaxation began in space group P4/mbm with 20 atoms in the primitive cell, and didn't keep that symmetry.", "The magnetic order is undecided, since the lowest states are too close to rank with confidence. One of them has a net moment of 4.9 μB per formula unit, and the values are for another. Spins are parallel out to 2.48 Å, and opposed in all of the Fe1–Fe2 pairs at 2.53 Å and in none of the Fe2–Fe3 pairs at 2.59 Å.", "This is the lowest state found from 84 collinear starts. The list's distances and energies, per Fe, are from rougher runs with fewer k-points, on the structure relaxed from parallel spins. With the two compared states relaxed and with the full k-points, this state lies 12.7 meV per Fe below parallel spins. The order that is lowest in the list ends 7.4 meV per Fe above this one. The list leaves out further states, from +5.7 up.", "This order ends lower than in the list, after a relaxation that strains the crystal by up to 3.0% and shifts atoms by up to 0.16 Å."]}}